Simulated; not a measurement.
{"formula": "Nd2Zr2O5S2", "space_group": "I4/mmm", "property": "band gap", "method": {"name": "HSE06, without phonons or spin–orbit coupling", "program": "our DFT code", "known_error": "In our tests on six semiconductors with 4f electrons in the core, HSE06's gap was narrower than the measured one, mostly an edge of absorption, by 0.35 eV on average and by up to 0.6."}, "notes": ["Real 4f levels can lie within the gap, and absorb light below it.", "Coordinates of k are in the reciprocal axes of the conventional cell.", "The remaining notes are on the crystal's structure and ground state.", "Nd is calculated as trivalent, with its 4f electrons held in the core, so their moment and levels are left out. Its PAW file is pslibrary's, regenerated with an added f projector that was set by agreement with VASP."], "values": {"band_gap_eV": 3.31, "gap_type": "direct", "valence_top_at": "zone-boundary point k = (0, 0, 1)", "conduction_bottom_at": "zone-boundary point k = (0, 0, 1)", "least_direct_gap_eV": 3.31}, "structure": {"cell": {"a": 3.997, "c": 24.093}, "sites": [["Nd", "4e", 0, 0, 0.3286], ["Zr", "4e", 0, 0, 0.0812], ["O", "2a", 0, 0, 0], ["O", "8g", 0, 0.5, 0.1049], ["S", "4e", 0, 0, 0.2057]], "relaxed_in": "r²SCAN", "starting_structure": "a calculated one from the Alexandria database"}, "ground_state": {"method": "r²SCAN", "program": "our DFT code", "energy_above_hull_meV_per_atom": 0, "band_gap_eV": 2.78, "magnetic_order_without_4f_moments": "none"}, "notes_on_the_results": {"notes": ["The valence bands are as high at Γ, to within 0.01 eV."]}, "run_times": {"this_property": ["Our DFT code, HSE06 single point with band energies (11 atoms, 49 k-points, bands at 1 k-point): 23 s on 16 vCPUs (AMD EPYC)."]}}